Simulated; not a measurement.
{"formula": "ZrVGe", "space_group": "I4/mmm", "property": "relaxed structure and formation energy", "method": {"name": "r²SCAN", "program": "dft", "known_error": "On magnetic metals in our tests, it missed measured formation enthalpies by 0.08 eV per atom and volumes by 2% on average."}, "notes": ["A learned potential took the relaxation's first steps, and DFT finished it. No distortion of lower symmetry was looked for, except any that an order of spins or orbitals brings, so the crystal may be unstable against one.", "The hull is built from a list of measured and predicted phases of these elements, in the same method. Most of those were relaxed by a learned potential and then loosely by DFT, which in a few left the potential's cell as it was.", "In our tests the cohesive energies of 22 transition metals missed by 0.4 eV per atom on average, and a compound carries its elements' errors in proportion.", "The states at the Fermi level are averaged over about 0.1 eV.", "The formation energy is relative to ω-Zr (lower in r²SCAN than its usual form), bcc V and diamond Ge."], "caution": "Some of these results are doubtful; see the notes after them.", "structure": {"cell": {"a": 3.759, "c": 14.55}, "sites": [["Zr", "4e", 0, 0, 0.1763], ["V", "4c", 0, 0.5, 0], ["Ge", "4e", 0, 0, 0.3721]], "relaxed_in": "r²SCAN", "before_relaxation": {"source": "a calculated one from the Materials Project", "space_group": "I4/mmm", "cell": {"a": 3.735, "c": 14.528}, "sites": [["Zr", "4e", 0, 0, 0.1762], ["V", "4c", 0, 0.5, 0], ["Ge", "4e", 0, 0, 0.3735]]}}, "values": {"formation_energy_eV_per_atom": -0.755, "energy_above_hull_meV_per_atom": 0, "cohesive_energy_eV_per_atom": 5.5, "band_gap_eV": 0.0, "states_at_fermi_level_per_eV_per_atom": 0.34, "unenhanced_sommerfeld_coefficient_mJ_per_K2_per_mol_of_atoms": 0.8, "density_g_per_cm3": 6.94, "volume_Å3_per_atom": 17.13, "magnetic_order": "antiferromagnetic", "kind_of_order_is_decided_in_this_method": true, "net_moment_μB_per_formula_unit": 0.0, "dimensions_of_bonding": 3, "is_polar": false, "nearest_neighbours_Å": {"V–Ge": 2.64, "Zr–Ge": 2.75}, "neighbours": {"Zr": "5 Ge (4 at 2.75 and 1 at 2.85 Å), 4 V at 3.18 Å and 4 Zr at 3.41 Å", "V": "4 Ge at 2.64 Å, 4 V at 2.66 Å and 4 Zr at 3.18 Å [distorted cuboctahedron]", "Ge": "4 V at 2.64 Å and 5 Zr (4 at 2.75 and 1 at 2.85 Å)"}, "shortest_distances_of_other_pairs_Å": {"Ge–Ge": 3.72}, "lowest_mixture_of_other_formulas": [{"formula": "Zr3Ge2", "space_group": "P4/mbm", "share_of_atoms": 0.556, "formation_energy_eV_per_atom": -0.894, "structure_is_by_analogy": true}, {"formula": "V3Ge", "space_group": "Pm-3n", "share_of_atoms": 0.444, "formation_energy_eV_per_atom": -0.384, "structure_is_from": "the Materials Project"}], "energy_above_that_mixture_meV_per_atom": -87}, "notes_on_the_results": {"notes": ["Another structure of this formula, one built by analogy with a form of HfVGe, in space group P4/nmm, is level with the crystal, and has nearly the same volume.", "The relaxed crystal is itself among the listed phases, one from the Materials Project, and the Materials Project or the COD lists a sample in its space group.", "Only some starts reach its moments, and DFT often gives such a metal moments that the real one lacks, so this one's may not be real."]}, "run_times": {"relaxation_and_ground_state": ["r²SCAN single point, 13 runs: from 3 s (6 atoms, 392 k-points, light settings) to 70 s (12 atoms, 196 k-points, spin-polarised, light settings) on 4 vCPUs (AMD EPYC), summing to 5.2 min.", "r²SCAN single point, 4 runs (spin-polarised): from 16 s (12 atoms, 512 k-points) to 76 s (24 atoms, 256 k-points) on 16 vCPUs, summing to 3.0 min.", "r²SCAN relaxation, 4 runs (spin-polarised, 6 steps): from 33 s (6 atoms, 400 k-points) to 3.2 min (24 atoms, 98 k-points) on 16 vCPUs, summing to 5.5 min.", "r²SCAN single point with band energies (12 atoms, 512 k-points, bands at 123 k-points, spin-polarised): 36 s on 16 vCPUs (Intel Xeon).", "Together these used 2.8 vCPU-hours."]}}